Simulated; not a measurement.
{"formula": "CrRuRh4", "space_group": "C2/m", "property": "plasma frequency and Fermi velocity", "method": {"name": "r²SCAN", "program": "The DFT code and BoltzTraP2 26.3.1", "known_error": "In our tests on 28 metals, its plasma frequencies missed the measured ones by 13% in the median and were mostly too high, most of all in the magnets Fe and FeSn, at 1.7 and 2.6 times the measured."}, "notes": ["BoltzTraP2 interpolated the bands from 16214 irreducible k-points. The sums over the Fermi surface are at 300 K, without spin–orbit coupling. The plasma frequency is Drude's, unscreened. All electrons are taken to have one mean free path λ, which isn't calculated. Correlations that make electrons heavier are left out.", "These are the figures of the magnetic order that is given, and can change much with that order.", "The remaining notes are on the crystal's structure and ground state.", "r²SCAN puts the magnetic metals Cr, Fe and Co too low in energy beside many of their compounds, so one that has been made can seem unstable, most of all where that element is among its competing phases.", "r²SCAN can give a metal moments that are too large, or that the real one lacks, and can choose the wrong order."], "values": {"plasma_frequency_eV": 5.79, "rms_fermi_velocity_1e5_m_per_s": 4.52, "resistivity_times_mean_free_path_1e-16_ohm_m2": 7.35, "lowest_plasma_frequency_eV": 5.51, "highest_plasma_frequency_eV": 6.24, "resistivity_times_mean_free_path_along_best_axis_1e-16_ohm_m2": 6.63, "resistivity_times_mean_free_path_along_worst_axis_1e-16_ohm_m2": 7.86, "spin_polarisation_of_current_percent": 44}, "structure": {"cell": {"a": 4.624, "b": 8.094, "c": 4.627, "beta": 109.34}, "sites": [["Cr", "2a", 0, 0, 0], ["Ru", "2d", 0, 0.5, 0.5], ["Rh", "4g", 0, 0.3371, 0], ["Rh", "4h", 0, 0.1654, 0.5]], "relaxed_in": "r²SCAN", "starting_structure": "a calculated one from the Alexandria database"}, "ground_state": {"method": "r²SCAN", "program": "dft", "energy_above_hull_meV_per_atom": 58, "magnetic_order": "ferromagnetic"}, "notes_on_the_results": {"notes": ["The plasma frequency is 6.24 eV at 6° from [101], 5.61 along b and 5.51 at 6° from [10−1], with a root mean square of 5.79.", "The resistivity times λ is 6.63 × 10⁻¹⁶ Ω m² at 10° from [101], 7.69 along b and 7.86 at 10° from [10−1], with a harmonic mean of 7.35.", "The mean plasma frequency is 4.91 eV for the majority spin and 3.07 eV for the minority spin, which add in squares. In these sums the two spins have 0.53 and 0.32 states per eV and atom, with root-mean-square velocities of 4.86 and 3.90 × 10⁵ m/s. With one relaxation time, the current's spin polarisation is 44%, in favour of the majority spin."]}, "run_times": {"this_property": ["r²SCAN single point with band energies, 44 runs (6 atoms, 972 k-points, spin-polarised): from 12 s (bands at 320 k-points) to 90 s (bands at 676 k-points) on 16 vCPUs, summing to 16 min.", "BoltzTraP2, band interpolation and Boltzmann transport, 3 runs (6 atoms): from 18 s (17 bands, 282 irreducible k-points) to 47 s (18 bands, 2,112 irreducible k-points) on 4 vCPUs (AMD EPYC), summing to 84 s.", "BoltzTraP2, band interpolation and Boltzmann transport, 2 runs (6 atoms, 18 bands): 2.1 min (6,315 irreducible k-points) and 13 min (16,214 irreducible k-points) on 32 vCPUs.", "Together these used 13 vCPU-hours."]}}